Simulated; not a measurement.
{"formula": "Gd2Si2O7", "space_group": "Pnma", "property": "spontaneous polarisation and its reversal", "method": {"name": "the symmetry of the structure as r²SCAN relaxed it, within 0.03 Å", "program": "dft", "known_error": "A shallow polar well can be lost in this method, as that of SbSI, a real ferroelectric, was in our tests."}, "notes": ["The remaining notes are on the crystal's structure and ground state.", "The gap in r²SCAN is typically 20 to 30% too narrow, by our tests.", "r²SCAN can choose the wrong magnetic order, or give one to a crystal that really has none."], "caution": "The crystal's structure or ground state is in some doubt; see the notes after the results.", "values": {"spontaneous_polarisation_μC_per_cm2": 0}, "structure": {"cell": {"a": 13.864, "b": 8.291, "c": 5.066}, "sites": [["Gd", "8d", 0.1255, 0.0082, 0.1617], ["Si", "4c", 0.18, 0.25, 0.6233], ["Si", "4c", 0.461, 0.25, 0.1236], ["O", "4c", 0.0796, 0.25, 0.442], ["O", "4c", 0.1546, 0.25, 0.9328], ["O", "4c", 0.4011, 0.25, 0.8503], ["O", "8d", 0.0471, 0.584, 0.7891], ["O", "8d", 0.2317, 0.0883, 0.5162]], "relaxed_in": "r²SCAN", "starting_structure": "a measured one from the Crystallography Open Database"}, "ground_state": {"method": "r²SCAN", "program": "dft", "energy_above_hull_meV_per_atom": 0, "magnetic_order": "antiferromagnetic", "kind_of_order_is_decided_in_this_method": false}, "notes_on_the_results": {"notes": ["The polar starting structure relaxes into one that isn't polar, and so has nothing to reverse.", "The remaining notes are on the crystal's structure and ground state.", "The crystal's relaxation began in space group Pna2_1 with 44 atoms in the primitive cell, and ended within 0.03 Å of the higher symmetry of space group Pnma.", "The magnetic order is undecided, since the lowest states are too close to rank with confidence."]}}